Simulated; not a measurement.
{"formula": "TaAu", "space_group": "P4/nmm", "property": "Bader charges", "method": {"name": "r²SCAN, with Bader's analysis of the density", "program": "our DFT code", "known_error": "In our tests on over 100 crystals, our DFT code's and VASP's mean charges of an element differed by 0.01 e in the median, and by about 0.3 e at most, in perchlorates, where our DFT code's match a calculation with all the electrons."}, "notes": ["A Bader charge is not an oxidation state: in a salt it's usually smaller, and in an alloy it also counts how the atoms share the space.", "Our own script averages the atoms' charges, and gives any maximum of the density on a bond between two like atoms of a non-metal or metalloid to those atoms.", "Electrons between the atoms, as in an electride, count as an atom's unless the density has a maximum there.", "The values leave out spin–orbit coupling."], "values": {"mean_charges_e": {"Ta": 0.57, "Au": -0.57}, "mean_basin_volumes_Å3": {"Ta": 16.3, "Au": 18.9}}, "structure": {"origin_choice": 2, "cell": {"a": 2.871, "c": 8.545}, "sites": [["Ta", "2c", 0.25, 0.25, 0.1299], ["Au", "2c", 0.25, 0.25, 0.63]], "relaxed_in": "r²SCAN", "starting_structure": "a calculated one from the Alexandria database"}, "ground_state": {"method": "r²SCAN", "program": "our DFT code", "energy_above_hull_meV_per_atom": 36, "magnetic_order": "none"}, "run_times": {"this_property": ["Our DFT code, r²SCAN single point with Bader charges (4 atoms, 2,890 k-points): 17 s on 4 vCPUs (Intel Xeon)."]}}